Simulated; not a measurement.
{"formula": "InGaBi", "space_group": "I4mm", "property": "electric field gradients and quadrupole couplings", "method": {"name": "r²SCAN+rVV10", "program": "dft", "known_error": "In our tests on 74 crystals, 83 quadrupole couplings of various elements lay typically 10% from the measured ones, and within 25% four times in five, though small ones can be far off."}, "notes": ["The gradients are for atoms at rest. Vzz is the tensor's principal value of largest size. A coupling is the size of eQVzz/h, for the isotope's tabulated quadrupole moment Q (Stone, IAEA, INDC(NDS)-0833, 2021, and for Bi arXiv:2503.19488). The gradients are calculated with harder PAW data than usual, which can change the gradients at elements other than Bi by about a tenth.", "Spin–orbit coupling is left out, which can move the gradients at and beside In and Bi. In our tests it moved some heavy elements' by next to nothing, and Bi's in Bi₂Se₃ by over half."], "caution": "Some of these results are doubtful; see the notes after them.", "values": {"sites": {"In": {"Vzz_1e21_V_per_m2": 0.52, "asymmetry": 0.0, "isotope": "115In", "quadrupole_coupling_size_MHz": 9.63, "highest_NQR_line_MHz": 1.6}, "Ga": {"Vzz_1e21_V_per_m2": -1.12, "asymmetry": 0.0, "isotope": "69Ga", "quadrupole_coupling_size_MHz": 4.64, "highest_NQR_line_MHz": 2.32}, "Bi": {"Vzz_1e21_V_per_m2": -21.3, "asymmetry": 0.0, "Vzz_axis": "along c", "isotope": "209Bi", "quadrupole_coupling_size_MHz": 218, "highest_NQR_line_MHz": 36.3}}}, "structure": {"cell": {"a": 3.439, "c": 12.85}, "sites": [["In", "2a", 0, 0, 0], ["Ga", "2a", 0, 0, 0.354], ["Bi", "2a", 0, 0, 0.6917]], "relaxed_in": "r²SCAN+rVV10", "starting_structure": "a calculated one from the Alexandria database"}, "ground_state": {"method": "r²SCAN+rVV10", "program": "dft", "energy_above_hull_meV_per_atom": 160, "magnetic_order": "none"}, "notes_on_the_results": {"notes": ["By Löwdin's projections, Bi's p orbital along the axis of Vzz holds 1.02 electrons, and the two across it 0.95 each on average. These counts move charge from anions to cations, so they compare only between sites with like neighbours, and to about 0.03 electron. In our tests an imbalance of under 0.2 electron followed the gradient poorly.", "At In and Ga, a coarser mesh of k-points may change the gradient by up to a quarter, or by 0.04 × 10²¹ V/m² where it is small."]}, "run_times": {"this_property": ["r²SCAN+rVV10 single point with electric field gradients (3 atoms, 13,824 k-points, 800 eV cutoff): 86 s on 16 vCPUs (Intel Xeon).", "r²SCAN+rVV10 single point with electric field gradients (3 atoms, 6,561 k-points, 800 eV cutoff): 8.6 min on 4 vCPUs (Intel Xeon).", "r²SCAN+rVV10 single point (3 atoms, 3,087 k-points): 80 s on 4 vCPUs (Intel Xeon).", "Together these used 63 vCPU-minutes."]}}